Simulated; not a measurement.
{"formula": "NbCoGe", "space_group": "F-43m", "property": "piezoelectric response", "method": {"name": "r²SCAN, from the Berry phases and stresses of strained cells, the Born charges and the vibrations at Γ, at 0 K", "program": "dft", "known_error": "In our tests of r²SCAN on three crystals like wurtzite, d₃₃ was 2 to 20% from the measured one, and a soft crystal's coefficients, or those whose electrons' and atoms' parts largely cancel, can be much further off."}, "notes": ["The coefficients are the independent ones of one domain, in Voigt's notation, with x along a and y in the plane of a and b. e is for a held strain, and d for a free crystal. Both change sign in the inverted crystal.", "The remaining notes are on the crystal's structure and ground state.", "In an intermetallic compound, boride, carbide or silicide of a transition metal, the gap in r²SCAN can be too wide as well as too narrow."], "values": {"largest_longitudinal_e_C_per_m2": 0.62, "largest_longitudinal_d_pC_per_N": 2.9, "largest_shear_d_pC_per_N": 5.0, "size_of_hydrostatic_d_pC_per_N": 0.0, "largest_longitudinal_g_mV_m_per_N": 10.2, "largest_thickness_coupling_k2_percent": 0.4, "largest_shear_thickness_coupling_k2_percent": 1.0, "largest_clamped_film_e31f_C_per_m2": 0.61, "largest_harvesting_figure_GPa": 1.3, "e_C_per_m2": {"e14": -0.54}, "d_pC_per_N": {"d14": -5.0}, "elastic_constants_GPa": {"C11": 341, "C12": 122, "C44": 107}}, "structure": {"cell": {"a": 5.67}, "sites": [["Nb", "4a", 0, 0, 0], ["Co", "4c", 0.25, 0.25, 0.25], ["Ge", "4b", 0.5, 0.5, 0.5]], "relaxed_in": "r²SCAN", "starting_structure": "a calculated one from the Alexandria database"}, "ground_state": {"method": "r²SCAN", "program": "dft", "energy_above_hull_meV_per_atom": 0, "magnetic_order": "none"}, "notes_on_the_results": {"notes": ["The longitudinal e is largest in size along [111], at −0.62 C/m². Of that, −0.67 comes from the electrons with the atoms held, and +0.05 from the atoms' shifts.", "A plate's most nearly longitudinal thickness vibration has a coupling k² of up to 0.4%, with the plate's normal along [111]. Along it, the static permittivity with the cell held is 31.9, and the stiffness against stretching is 338 GPa. A shear thickness vibration's k² is up to 1.0%, with the normal along [110]. Its motion is along (x, y, z) = (0.00, 0.00, 1.00), with an e of 0.54 C/m² in size and a stiffness at zero field of 107 GPa. The static permittivity along that normal is 31.9.", "In a film that its substrate holds in the plane, the transverse coefficient e₃₁,f, which is the charge on its faces for a stretch in the plane, is up to 0.61 C/m² in size, with the film's normal along (x, y, z) = (0.42, 0.42, 0.80). With that normal, e₃₁,f is +0.61 C/m² for a stretch along (x, y, z) = (0.71, −0.71, 0.00), against +0.20 for one across that. Of the +0.61, +0.65 comes from the electrons with the atoms held, and −0.04 from the atoms' shifts. The harvesting figure e₃₁,f²/ε is up to 1.3 GPa, with the normal along (x, y, z) = (0.42, 0.42, 0.80), where the film's relative permittivity is 32.0.", "In size, the largest longitudinal d is 2.9 pC/N, along [111]. The largest voltage coefficient g of a plate with electrodes on its faces, which is d over the free crystal's permittivity, both along its normal, is 10.2 mV m/N, along [111]. The largest shear coefficient of any cut is 5.0 pC/N in size, with the field along [001], and the shear in the plane normal to the field. The crystal isn't polar, so an equal pressure on all sides gives no polarisation."]}, "run_times": {"this_property": ["r²SCAN DFPT Γ-point phonons, permittivity and Born charges with their ground state (3 atoms, 7×7×7 k-mesh, further k-points of its own for the field's response): 23 s on 4 vCPUs (Intel Xeon).", "r²SCAN single point with Berry-phase polarisation, 3 runs (3 atoms, 8×8×8 k-mesh): 6 to 10 s each on 4 vCPUs (Intel Xeon), summing to 25 s.", "Together these used 3.2 vCPU-minutes."]}}